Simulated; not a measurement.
{"formula": "SbO2H5F6", "space_group": "P-1", "property": "electric field gradients and quadrupole couplings", "method": {"name": "r²SCAN+rVV10", "program": "dft", "known_error": "In our tests on 74 crystals, 83 quadrupole couplings of various elements lay typically 10% from the measured ones, and within 25% four times in five, though small ones can be far off."}, "notes": ["The gradients are for atoms at rest. Vzz is the tensor's principal value of largest size. A coupling is the size of eQVzz/h, for the isotope's tabulated quadrupole moment Q (Stone, IAEA, INDC(NDS)-0833, 2021). A site's number counts its element's sites in the structure's order.", "Spin–orbit coupling is left out, which can move the gradients at and beside Sb. In our tests it moved some heavy elements' by next to nothing, and Bi's in Bi₂Se₃ by over half.", "Our tests had no ²H. Where water or a CH₃, NH₃ or NH₄ group turns, a measured coupling is an average, and can be far smaller.", "The remaining notes are on the crystal's structure and ground state.", "In a crystal of molecules, the gap in r²SCAN+rVV10 was typically 35 to 45% narrower than by G₀W₀ in our tests."], "caution": "Some of these results are doubtful; see the notes after them.", "values": {"sites": {"Sb": {"Vzz_1e21_V_per_m2": 2.06, "asymmetry": 0.55, "Vzz_axis": "at 79° to its shortest bond (to F)", "isotope": "121Sb", "quadrupole_coupling_size_MHz": 27.0, "highest_NQR_line_MHz": 7.7}, "O1": {"Vzz_1e21_V_per_m2": -13.5, "asymmetry": 0.58, "isotope": "17O", "quadrupole_coupling_size_MHz": 8.37, "highest_NQR_line_MHz": 2.37}, "O2": {"Vzz_1e21_V_per_m2": -13.8, "asymmetry": 0.57, "isotope": "17O", "quadrupole_coupling_size_MHz": 8.55, "highest_NQR_line_MHz": 2.43}, "H1": {"Vzz_1e21_V_per_m2": -0.38, "asymmetry": 0.8, "isotope": "2H", "quadrupole_coupling_size_MHz": 0.026, "highest_NQR_line_MHz": 0.025}, "H2": {"Vzz_1e21_V_per_m2": -0.35, "asymmetry": 0.86, "isotope": "2H", "quadrupole_coupling_size_MHz": 0.024, "highest_NQR_line_MHz": 0.024}, "H3": {"Vzz_1e21_V_per_m2": 3.62, "asymmetry": 0.12, "isotope": "2H", "quadrupole_coupling_size_MHz": 0.25, "highest_NQR_line_MHz": 0.195}, "H4": {"Vzz_1e21_V_per_m2": 3.55, "asymmetry": 0.12, "isotope": "2H", "quadrupole_coupling_size_MHz": 0.245, "highest_NQR_line_MHz": 0.192}, "H5": {"Vzz_1e21_V_per_m2": 3.62, "asymmetry": 0.12, "isotope": "2H", "quadrupole_coupling_size_MHz": 0.25, "highest_NQR_line_MHz": 0.195}, "H6": {"Vzz_1e21_V_per_m2": 3.54, "asymmetry": 0.11, "isotope": "2H", "quadrupole_coupling_size_MHz": 0.245, "highest_NQR_line_MHz": 0.19}, "F1": {"Vzz_1e21_V_per_m2": 15.4, "asymmetry": 0.11}, "F2": {"Vzz_1e21_V_per_m2": 15.9, "asymmetry": 0.01}, "F3": {"Vzz_1e21_V_per_m2": 16.3, "asymmetry": 0.05}, "F4": {"Vzz_1e21_V_per_m2": 15.3, "asymmetry": 0.05}, "F5": {"Vzz_1e21_V_per_m2": 15.6, "asymmetry": 0.06}, "F6": {"Vzz_1e21_V_per_m2": 15.1, "asymmetry": 0.18}}}, "structure": {"cell": {"a": 6.376, "b": 7.495, "c": 7.598, "alpha": 100.6, "beta": 109.08, "gamma": 114.51}, "sites": [["Sb", "2i", 0.4597, 0.1902, 0.7626], ["O", "2i", 0.0416, 0.5045, 0.6675], ["O", "2i", 0.0767, 0.1431, 0.1505], ["H", "1a", 0, 0, 0], ["H", "1g", 0, 0.5, 0.5], ["H", "2i", 0.0467, 0.38, 0.684], ["H", "2i", 0.1702, 0.2792, 0.1405], ["H", "2i", 0.1927, 0.1391, 0.2691], ["H", "2i", 0.2062, 0.6295, 0.7669], ["F", "2i", 0.1482, 0.1907, 0.7128], ["F", "2i", 0.2289, 0.8074, 0.1831], ["F", "2i", 0.2702, 0.8939, 0.6435], ["F", "2i", 0.3529, 0.5091, 0.1178], ["F", "2i", 0.4274, 0.2148, 0.5121], ["F", "2i", 0.4976, 0.1885, 0.0211]], "relaxed_in": "r²SCAN+rVV10", "starting_structure": "a calculated one from the Materials Project"}, "ground_state": {"method": "r²SCAN+rVV10", "program": "dft", "energy_above_hull_meV_per_atom": 0, "magnetic_order": "none"}, "notes_on_the_results": {"notes": ["By Löwdin's projections, Sb's p orbital along the axis of Vzz holds 0.49 electrons, and the two across it 0.49 each on average. These counts move charge from anions to cations, so they compare only between sites with like neighbours, and to about 0.03 electron. In our tests an imbalance of under 0.2 electron followed the gradient poorly.", "Where the asymmetry is near 1, Vzz's sign and axis say little.", "The remaining notes are on the crystal's structure and ground state.", "The crystal's relaxation began in space group P1 with 28 atoms in the primitive cell, and ended within 0.03 Å of the higher symmetry of space group P-1."]}, "run_times": {"this_property": ["r²SCAN+rVV10 single point with electric field gradients (28 atoms, 150 k-points): 23 s on 16 vCPUs (Intel Xeon).", "r²SCAN+rVV10 single point (28 atoms, 150 k-points): 37 s on 16 vCPUs (Intel Xeon).", "Together these used 16 vCPU-minutes."]}}